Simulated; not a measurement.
{"formula": "B4C", "space_group": "Cm", "property": "a dopant's or impurity's charge states, levels and formation energy", "of": {"defect": "N on C's site", "site": ["C", "2a", 0.5729, 0, 0.9234]}, "series": ["Guests on C's site in B4C (Cm)", "N on C's site in different crystals"], "results": {"r²SCAN": {"method": {"name": "r²SCAN supercell at one k-point, searched from several starting structures in PBEsol, corrected for its size, and set against HSE06's band edges, with the energies of the states that are stable or nearly so from a larger supercell of 315 atoms", "program": "VASP 6.6.1 for the supercells and the alignment of the band edges, and our DFT code for the host's permittivities, gap in HSE06 and competing phases, with our own scripts for the search, the relaxations and the size correction", "known_error": "As it's run here, 16 levels of single donors were 0.12 eV from measured ones on average, or 39% of their mean depth. It gave no value for 4 more, which may be the harder ones. The tests of the method as it's run here weren't blind: the calculation, and our rules for which values count, were refined after results on those cases had been seen, though nothing was fitted to them. With earlier builds and no larger supercell, a blind test missed our pass mark on 20 donors, whose depths were 0.15 eV from measured ones on average (75% of the mean depth). Formation energies were checked only for 8 interstitial 3d metals in Si, and were 0.43 eV (16%) from measured ones on average, and mostly too low.", "formation_energies": "They are VASP's, all raised by 0.11 eV, which is our DFT code's difference from it on single points at a charge of +1, each with its own elements. That is because VASP's PAW files here are lighter."}, "values": {"host_band_gap_in_HSE06_eV": 3.8, "stable_charges": [1, -1], "transition_levels": [{"charges": "+1/-1", "above_valence_band_eV": 2.7, "below_conduction_band_eV": 1.09}], "formation_energy_with_fermi_level_at_valence_band_top_eV": {"+1": -0.12, "0": 2.84, "-1": 5.29}, "formation_energy_with_fermi_level_in_mid_gap_eV": 1.78, "growth_for_these_energies": {"favours_the_defect": "most", "chemical_potentials_from_elements_at_0_K_eV": {"N": -2.73, "C": -0.55}, "in_equilibrium_with": ["solid B₁₃C₂ from the Materials Project", "solid BN from the Materials Project"]}, "capture_of_a_carrier": {"charge_before": -1, "captures": "hole", "zero_phonon_line_eV": 2.45, "relaxation_energy_eV": 0.56, "mean_phonon_energy_meV": null, "huang_rhys_factor": null, "classical_barrier_to_nonradiative_capture_eV": null, "emission_peak_if_radiative_eV": 1.89, "emission_width_at_300_K_eV": null}}, "bader_charges": {"method": "Bader's partition of r²SCAN's density in our DFT code, on VASP's structures and spins, in units of e. They are usually much smaller than formal charges.", "by_the_cell's_charge": {"+1": {"guest": -2.33, "atom_that_it_replaces": -2.62, "nearest_neighbours": [{"element": "B", "count": 4, "mean_charge": 0.87, "in_the_perfect_crystal": 1.04}]}, "−1": {"guest": -2.3, "atom_that_it_replaces": -2.62, "nearest_neighbours": [{"element": "B", "count": 3, "mean_charge": 1.06, "in_the_perfect_crystal": 1.13}]}}}, "second_code": {"method": "Our DFT code repeated the stable states in r²SCAN as single points on VASP's structures and spins, with its own PAW files and its own energies of the elements. It then searched each for a lower electronic state, with the spin free and the atoms held. The structures, the band edges, any change in a larger supercell and any hydrogen-like estimate are taken from the first calculation, so those aren't checked.", "levels_above_valence_band": {"(+1/−1)": {"VASP_eV": 2.7, "dft_eV": 2.68, "difference_as_percent_of_the_gap": -0.7}}, "formation_energy_from_the_elements_in_mid_gap": {"VASP_eV": -0.51, "dft_eV": -0.4, "difference_as_percent": 21.0}, "search_by_charge": {"+1": "It found no state more than 0.05 eV lower.", "−1": "It found no state more than 0.05 eV lower."}}, "g0w0": {"method": "Our DFT code ran G₀W₀ from r²SCAN, without spin–orbit coupling, on the host's own cell, with a k-mesh of 4×4×4, and on the defect's closed shells, with the supercell's 120 sites and one k-point. A closed shell's quasiparticle gives the level with the atoms held, and our own code corrects that for the cell's size, taking its charge as a point. VASP's energy of the relaxation that follows is added where an electron leaves, and subtracted where one arrives. A level that takes several electrons at once is the mean of its steps. These levels weren't converged in the cell's size or checked against measurements, and a d or f level can depend strongly on the functional from which G₀W₀ starts.", "host's_gap_eV": 4.06, "levels": {"(+1/−1)": {"r²SCAN's_level_as_percent_of_HSE06's_gap": 71, "G₀W₀'s_level_above_its_valence_band_eV": 2.79, "as_percent_of_its_gap": 69, "steps": [{"from_charge": 1, "to_charge": 0, "G₀W₀'s_level_with_the_atoms_held_eV": 3.52, "r²SCAN's_relaxation_energy_in_the_first_supercell_eV": 0.46, "change_in_a_larger_supercell_eV": 0.05}, {"from_charge": -1, "to_charge": 0, "G₀W₀'s_level_with_the_atoms_held_eV": 1.92, "change_in_a_larger_supercell_eV": -0.1}]}}}}, "HSE06": {"method": {"name": "HSE06 supercell at one k-point, with the atoms relaxed from where r²SCAN left them after a search in PBEsol, and corrected for its size, with r²SCAN's changes of energy in a larger supercell of 315 atoms", "program": "Our DFT code, after the semilocal runs in VASP 6.6.1, with our own scripts for the search, the relaxations and the size correction", "known_error": "As it's run here, 19 levels of single donors were 0.10 eV from measured ones on average, or 32% of their mean depth. It gave no value for 1 more, which may be the harder ones. The tests of the method as it's run here weren't blind: the calculation, and our rules for which values count, were refined after results on those cases had been seen, though nothing was fitted to them. With an earlier build of VASP, no larger supercell and the atoms held, a blind test missed our pass mark on 20 donors, whose depths were 0.13 eV from measured ones on average (59% of the mean depth)."}, "values": {"host_band_gap_eV": 3.81, "stable_charges": [1, -1], "transition_levels": [{"charges": "+1/-1", "above_valence_band_eV": 2.64, "below_conduction_band_eV": 1.17}]}}, "DD-RSH-CAM": {"method": {"name": "DD-RSH-CAM supercell at one k-point, with the atoms relaxed from where r²SCAN left them after a search in PBEsol, and corrected for its size, with r²SCAN's changes of energy in a larger supercell of 315 atoms", "program": "Our DFT code, after the semilocal runs in VASP 6.6.1, with our own scripts for the search, the relaxations and the size correction", "known_error": "As it's run here, 20 levels of single donors were 0.15 eV from measured ones on average, or 50% of their mean depth, and mostly too deep. The tests of the method as it's run here weren't blind: the calculation, and our rules for which values count, were refined after results on those cases had been seen, though nothing was fitted to them. With an earlier build of VASP, no larger supercell and the atoms held, a blind test missed our pass mark on 17 donors, whose depths were 0.19 eV from measured ones on average (79% of the mean depth)."}, "values": {"host_band_gap_eV": 4.02, "stable_charges": [1, -1], "transition_levels": [{"charges": "+1/-1", "above_valence_band_eV": 2.73, "below_conduction_band_eV": 1.28}]}}}, "formation_energy_from_the_elements_in_mid_gap": {"about": "The guest comes from its element at 0 K, and any atom that it replaces returns to its own, so no compound limits their chemical potentials. The Fermi level is in the middle of HSE06's gap, and each method has its own lowest charge there. The elements have r²SCAN's structures and magnetic orders in each method, but for weak moments and moves worth under 0.05 eV, and any change that r²SCAN found in a larger supercell is added in each. Unless it's noted otherwise, the r²SCAN and rev-vdW-DF2 values are VASP's, shifted by our DFT code's difference from it on single points in r²SCAN. The HSE06 value comes from the same code and supercells as its levels, with no dispersion forces. The rev-vdW-DF2 value comes from single points in VASP on r²SCAN's structures and spins, at each charge within 0.5 eV of the lowest in r²SCAN. HSE06's and rev-vdW-DF2's formation energies haven't been checked against measurements.", "r²SCAN": {"program": "VASP, shifted towards our DFT code", "charge": 1, "energy_eV": -0.4}, "HSE06": {"program": "our DFT code", "charge": 1, "energy_eV": -0.28, "by_charge_with_fermi_level_at_valence_band_top_eV": {"+1": -2.18, "−1": 3.1}}, "rev-vdW-DF2": {"program": "VASP, shifted towards our DFT code", "charge": 1, "energy_eV": -0.38}, "agreement": {"on_the_sign": "they agree", "spread_eV": 0.12, "spread_as_percent_of_the_mean_size": 34}}, "explaining_quantities": {"about": "These are for the first supercell, and the charges that came out stable, except those whose energy is only an estimate. Each functional relaxes from the last one's structure, and stops once it's predicted to gain under 8 meV more (16 in r²SCAN, after its first step), so distances may be a few hundredths of an Å off its own minimum, or still the last one's. One k-point can split bonds that should be equal, by as much as 6% for a soft centre in a narrow gap, and so a splitting of that size doesn't show a real distortion. A guest's move off its site may be false too. Orbitals are Kohn–Sham ones at the supercell's one k-point, which misses the band edges, and count from that functional's own valence-band top with no correction for the cell's charge, so they aren't transition levels. The nearest atoms needn't all be bonded.", "host_band_edges_on_r²SCAN's_structure_with_the_mean_potentials_aligned": {"r²SCAN": {"valence_band_top_eV": 0.0, "conduction_band_bottom_eV": 3.24}, "HSE06": {"valence_band_top_eV": -0.43, "conduction_band_bottom_eV": 3.37}}, "host_static_permittivity_in_r²SCAN_principal_values": [7.3, 8.0, 8.2], "r²SCAN": {"moments_and_shares": "within VASP's atomic spheres", "nearest_atoms_of_the_replaced_atom_Å": {"B": [1.43, 1.6, 1.61, 1.61]}, "by_charge": {"+1": {"no_atom_moved_in_this_functional": true, "nearest_atoms_Å": {"B": [1.4, 1.61, 1.62, 1.62]}, "guest_off_its_site_Å": 0.02, "largest_move_of_a_host_atom_Å": 0.03, "the_cell's_moment_μB": 0, "highest_filled_orbital": {"eV": -0.43, "percent_on_the_guest": 0}, "lowest_empty_orbital": {"eV": 3.18, "percent_on_the_guest": 1}}, "-1": {"nearest_atoms_Å": {"B": [1.41, 1.42, 1.44, 2.37]}, "guest_off_its_site_Å": 0.63, "largest_move_of_a_host_atom_Å": 0.55, "the_cell's_moment_μB": 0, "highest_filled_orbital": {"eV": 1.46, "percent_on_the_guest": 40}, "lowest_empty_orbital": {"eV": 3.46, "percent_on_the_guest": 0}}}}, "HSE06": {"moments_and_shares": "Hirshfeld's and Voronoi's, in our DFT code", "nearest_atoms_of_the_replaced_atom_Å": {"B": [1.43, 1.6, 1.61, 1.61]}, "by_charge": {"+1": {"nearest_atoms_Å": {"B": [1.39, 1.61, 1.62, 1.62]}, "guest_off_its_site_Å": 0.02, "largest_move_of_a_host_atom_Å": 0.03, "the_cell's_moment_μB": 0, "highest_filled_orbital": {"eV": -0.49, "percent_on_the_guest": 0}, "lowest_empty_orbital": {"eV": 3.77, "percent_on_the_guest": 3}}, "-1": {"nearest_atoms_Å": {"B": [1.41, 1.42, 1.43, 2.37]}, "guest_off_its_site_Å": 0.63, "largest_move_of_a_host_atom_Å": 0.56, "the_cell's_moment_μB": 0, "highest_filled_orbital": {"eV": 1.38, "percent_on_the_guest": 36}, "lowest_empty_orbital": {"eV": 4.04, "percent_on_the_guest": 0}}}}, "DD-RSH-CAM": {"moments_and_shares": "Hirshfeld's and Voronoi's, in our DFT code", "nearest_atoms_of_the_replaced_atom_Å": {"B": [1.43, 1.6, 1.61, 1.61]}, "by_charge": {"+1": {"nearest_atoms_Å": {"B": [1.39, 1.61, 1.62, 1.62]}, "guest_off_its_site_Å": 0.02, "largest_move_of_a_host_atom_Å": 0.03, "the_cell's_moment_μB": 0, "highest_filled_orbital": {"eV": -0.5, "percent_on_the_guest": 0}, "lowest_empty_orbital": {"eV": 3.98, "percent_on_the_guest": 3}}, "-1": {"nearest_atoms_Å": {"B": [1.4, 1.41, 1.43, 2.37]}, "guest_off_its_site_Å": 0.63, "largest_move_of_a_host_atom_Å": 0.55, "the_cell's_moment_μB": 0, "highest_filled_orbital": {"eV": 1.31, "percent_on_the_guest": 35}, "lowest_empty_orbital": {"eV": 4.25, "percent_on_the_guest": 0}}}}}, "structure": {"host": {"relaxed_in": "r²SCAN", "relaxed_by": "our DFT code", "cell": {"a": 8.752, "b": 5.594, "c": 5.045, "beta": 118.81}, "sites": [["B", "2a", 0, 0, 0], ["B", "2a", 0.1853, 0, 0.6569], ["B", "2a", 0.3835, 0, 0.6313], ["B", "2a", 0.694, 0, 0.8085], ["B", "4b", 0.0249, 0.1624, 0.324], ["B", "4b", 0.1327, 0.2567, 0.1186], ["B", "4b", 0.251, 0.2543, 0.5142], ["B", "4b", 0.3567, 0.1609, 0.3041], ["C", "2a", 0.1965, 0, 0.9944], ["C", "2a", 0.5729, 0, 0.9234], ["C", "2a", 0.8176, 0, 0.701]], "starting_structure": "a calculated one from the Alexandria database"}, "defect_in_r²SCAN": {"supercell_vectors_Å": [[-4.862, 0.0, 8.841], [-8.752, -5.594, 0.0], [8.752, -5.594, 0.0]], "the_16_nearest_atoms_from_the_guest_by_charge_Å": {"+1": [["B", 1.3, 0.0, -0.52], ["B", -0.97, 0.0, -1.28], ["B", 0.02, -1.36, 0.88], ["B", 0.03, 1.37, 0.87], ["C", 2.64, 0.0, -0.96], ["B", -0.4, 0.9, -2.72], ["B", -0.4, -0.91, -2.72], ["B", -1.84, 1.43, -1.79], ["B", -1.84, -1.43, -1.79], ["C", 0.89, -2.79, 0.31], ["C", 0.89, 2.79, 0.31], ["B", -0.85, 2.79, 0.34], ["B", -0.85, -2.8, 0.34], ["B", -1.42, -1.88, 1.77], ["B", -1.42, 1.88, 1.78], ["B", 0.1, -1.36, 2.62]], "-1": [["B", 1.1, 0.88, 0.11], ["B", 0.07, -0.93, 1.07], ["B", -0.91, 0.43, -1.02], ["B", 0.42, 2.07, 1.07], ["B", -0.79, -2.33, 0.63], ["B", -0.34, -0.36, -2.5], ["B", -1.81, -0.91, -1.57], ["C", 0.98, -2.32, 0.62], ["C", 2.52, 0.61, -0.58], ["B", -1.34, -1.37, 2.05], ["B", -0.31, 1.42, -2.42], ["B", 1.6, -1.34, 1.95], ["B", -2.68, 0.53, -0.9], ["C", -1.65, -2.27, -0.71], ["B", 1.08, -1.33, -2.35], ["B", 1.68, -2.24, -0.87]]}}}, "notes": {"on all the methods": ["Charges from +1 to −1 were calculated, in a supercell of 120 atoms whose images lie 10.1 Å apart. There, at one mean-value k-point, away from Γ, VASP relaxed 86 defect structures with PBEsol, and then, with r²SCAN, the best at each charge that the defect held. A relaxation stops, often at its first step in the second functional, once it is predicted to gain under 4 meV more in the first or 8 meV in the second (16 after its first step), and that gain is counted. One that runs out of steps may have up to 50 meV left. The size correction (after Kumagai and Oba) uses a static permittivity of 7.3 to 8.2 by axis. Of the structures in PBEsol, 28 began from random distortions on the reported site, at charges of +1, 0 and −1. Where PBEsol left other forms near the best there, the lowest few were relaxed in r²SCAN too. Last, two in PBEsol began from the best structure of a nearby charge. That stage, with its finds carried to nearby charges, lowered the first supercell's own state by 0.11 eV at 0. Each of three sites of C had its own search through the charges. The numbers here are for the site C2, on which the defect costs least in r²SCAN, to within 0.05 eV, at a charge of −1.", "The levels on the other sites are only for information, and are from r²SCAN's energies in the first supercell, counted from HSE06's valence-band top. On C3 it costs 0.15 eV less in mid-gap, and has (+1/0) at 2.91 eV; (0/−1) at 3.05 eV. On C1 it costs 1.85 eV more in mid-gap, and has (+1/−1) at 2.28 eV; (−1/−2) at 2.95 eV; (−2/−3) at 3.49 eV.", "Only the nearest neighbours are listed, so longer bonds may be left out.", "An element's sites are numbered in the order in which the structure lists them.", "Every value leaves out spin–orbit coupling, which in r²SCAN hardly changes the host's gap.", "The host was relaxed with its symmetry kept. On a coarser k-mesh that both codes took, VASP's gap with the supercell's PAW files differs from our DFT code's in HSE06 by −0.003 eV (−0.1%), and in DD-RSH-CAM by −0.001 eV (+0.0%).", "DD-RSH-CAM's share of exact exchange comes from the electronic permittivity in r²SCAN, and wasn't made self-consistent. Fitted to the screening in the random-phase approximation on r²SCAN's bands, its inverse range is 1.51 Å⁻¹.", "The search can still miss a lower structure. In 91 settled defects of a random sample, twelve further random starting structures at each charge that they held lowered the least energy at some Fermi level by over 0.1 eV in 11, in r²SCAN's first supercell. The median of those falls was 0.4 eV (17% of the gap), and the largest 1.9 eV. Counting unstable charges too, 27 of 424 states fell by over 0.1 eV. This record's values include no such further random structures.", "At a charge of 0, the stage with random starts replaced the search's earlier state, for a gain of under 0.5 eV. That earlier state didn't go on to any larger supercell or hybrid, where it could be the lower. ", "To scale any error here, 0.1 eV is 2.6% of this crystal's gap in HSE06. The tests and other runs of ours that the methods' notes cite mostly used earlier builds of the programs."], "on r²SCAN": ["Aligned by the mean electrostatic potential, HSE06's valence-band top lies 0.43 eV below r²SCAN's, and its conduction-band bottom 0.13 eV above r²SCAN's, whose gap is 3.24 eV with the supercell's settings. Unless it is said below, a deep level stays put while those edges move, so its depth changes by that edge's shift.", "With r²SCAN, VASP also relaxed the states that are stable or nearly so in a larger supercell, of 315 atoms whose images lie 13.3 Å apart, and corrected them likewise. That changed their energies by −0.01 eV at +1, +0.03 eV at 0 and −0.07 eV at −1. The results include those changes, while the structures are the first cell's. Any other charge takes the change of the nearest one that was repeated. Counting from the valence-band top, the first cell alone gave (+1/−1) at 2.73 eV.", "The level (+1/−1) takes more than one electron at once (negative U), and there the charge 0 lies 0.25 eV higher.", "At a charge of +1, it has 4 B at 1.40 to 1.62 Å, where C had 4 B at 1.43 to 1.61 Å. At a charge of −1, it has 3 B at 1.41 to 1.44 Å, where C had 4 B at 1.43 to 1.61 Å (of which 1 B is now 2.37 Å away), and lies 0.6 Å off the site.", "At a charge of −1 the defect can capture a hole from the valence-band top, which frees 2.45 eV. The atoms then move, by 3.7 amu^½ Å in mass-weighted distance, and give 0.56 eV to phonons, so the emission peaks at 1.89 eV. That relaxation includes its change of −0.10 eV from the first supercell to the larger one in r²SCAN. Of the first supercell's 0.66 eV, 0.04 eV is the correction for the cell's size, mostly for the ions' polarisation beyond it. The motion and its forces are only those within the cell. Any error in HSE06's gap passes into these energies. So this capture's relaxation probably includes a step from one well to another, which one pair of parabolas doesn't describe, and no phonon energy, Huang–Rhys factor, barrier or width is given. This capture is at the level (0/−1), 2.45 eV above the valence-band top and 1.35 eV below the conduction-band bottom. That isn't among the levels above, since the state at a charge of 0 misses being stable by 0.25 eV where it comes nearest. In that state, with one unpaired electron and 47% of the atoms' spin on one B, it has 4 B at 1.46 to 1.59 Å, where C had 4 B at 1.43 to 1.61 Å. In our tests of an earlier version of this method in GaN, emission peaks were 0.15 to 0.9 eV too low, or 4 to 26% of its gap.", "N₂ is taken as no richer than at 1000 K and 1 bar, and all else is at 0 K. With the Fermi level less than 0.12 eV above the valence-band top its energy is below zero, so it would form until it had pushed the Fermi level back.", "HSE06 often makes so wide a gap too narrow, by a few tenths of an eV or, in the widest, by over 2 eV, so levels may lie further from one edge or both than is given, and one just inside the true gap may be missed. The edges' error also passes into the formation energies of charged states, and of those with a shallow or localised carrier.", "The chemical potentials rest on energies at 0 K in r²SCAN, by our DFT code, of the elements, the host and any competing phases, each relaxed within its symmetry and searched for lower magnetic states in small cells. Those phases were picked from lists of known and predicted crystals by earlier calculations and learned potentials' estimates, so one may have been missed. Unmeasured cells that seem to be only the host with a little of the guest weren't counted."], "on HSE06": ["Our DFT code then relaxed the perfect cell and three of the defect's structures in HSE06, on the same lattice. The perfect cell's atoms hardly moved. The valence-band top and the gap of 3.81 eV are HSE06's by our DFT code for the crystal's own cell, whose atoms were relaxed likewise, but on a k-mesh and with its symmetry kept. That widened the gap by 0.01 eV.", "At each structure's end our DFT code searched for a lower electronic state, with the net spin free. The atoms were held in that search, so it can miss a state that is lower only once they have moved. For the states that count it found none more than 0.03 eV lower.", "With r²SCAN, VASP also relaxed the states that are stable or nearly so in a larger supercell, of 315 atoms whose images lie 13.3 Å apart, and corrected them likewise. That changed their energies by −0.01 eV at +1, +0.03 eV at 0 and −0.07 eV at −1. HSE06 wasn't run in that cell, and its energies at those charges are given the same changes. Any other charge takes the change of the nearest one that was repeated.", "As the Fermi level rises through the gap, the defect's charge goes from +1 to −1. (+1/−1) lies 2.64 eV above the valence-band top and 1.17 eV below the conduction-band bottom. It takes more than one electron at once (negative U), and there the charge 0 lies 0.34 eV higher.", "Counting from the valence-band top, the study from r²SCAN's energies, in HSE06's gap of 3.80 eV on r²SCAN's structure, has (+1/−1) at 2.70 eV.", "At a charge of +1, it has 4 B at 1.39 to 1.62 Å, where C had 4 B at 1.43 to 1.61 Å. At a charge of −1, it has 3 B at 1.42 Å, where C had 4 B at 1.43 to 1.61 Å (of which 1 B is now 2.37 Å away), and lies 0.6 Å off the site.", "The defect's own relaxation in HSE06 gained 0.00 eV at +1, 0.01 eV at 0 and 0.01 eV at −1.", "The following capture's numbers are only for information, and aren't settled, since one of its two states isn't counted as stable. At a charge of −1 the defect can capture a hole from the valence-band top, which frees 2.30 eV. The atoms then move, by 3.7 amu^½ Å in mass-weighted distance, and give 0.56 eV to phonons, so the emission peaks at 1.74 eV. That relaxation includes its change of −0.10 eV from the first supercell to the larger one in r²SCAN. Of the first supercell's 0.66 eV, 0.04 eV is the correction for the cell's size, mostly for the ions' polarisation beyond it. The motion and its forces are only those within the cell. Any error in HSE06's gap passes into these energies. So this capture's relaxation probably includes a step from one well to another, which one pair of parabolas doesn't describe, and no phonon energy, Huang–Rhys factor, barrier or width is given. This capture is at the level (0/−1), 2.30 eV above the valence-band top and 1.51 eV below the conduction-band bottom. That isn't among the levels above, since the state at a charge of 0 misses being stable by 0.34 eV where it comes nearest. In that state, with one unpaired electron and 32% of the atoms' spin on one B, it has 4 B at 1.45 to 1.59 Å, where C had 4 B at 1.43 to 1.61 Å.", "HSE06 often makes so wide a gap too narrow, by a few tenths of an eV or, in the widest, by over 2 eV, so levels may lie further from one edge or both than is given, and one just inside the true gap may be missed."], "on DD-RSH-CAM": ["Our DFT code then relaxed the perfect cell and three of the defect's structures in DD-RSH-CAM, on the same lattice. The perfect cell's atoms hardly moved. The valence-band top and the gap of 4.02 eV are DD-RSH-CAM's by our DFT code for the crystal's own cell, whose atoms were relaxed likewise, but on a k-mesh and with its symmetry kept. That narrowed the gap by 0.01 eV. DD-RSH-CAM's share of exact exchange falls from 100% at short range to 15% at long range, which is the inverse of the crystal's electronic permittivity, and is half way between at 0.3 Å.", "At each structure's end our DFT code searched for a lower electronic state, with the net spin free. The atoms were held in that search, so it can miss a state that is lower only once they have moved. For the states that count it found none more than 0.03 eV lower.", "With r²SCAN, VASP also relaxed the states that are stable or nearly so in a larger supercell, of 315 atoms whose images lie 13.3 Å apart, and corrected them likewise. That changed their energies by −0.01 eV at +1, +0.03 eV at 0 and −0.07 eV at −1. DD-RSH-CAM wasn't run in that cell, and its energies at those charges are given the same changes. Any other charge takes the change of the nearest one that was repeated.", "As the Fermi level rises through the gap, the defect's charge goes from +1 to −1. (+1/−1) lies 2.73 eV above the valence-band top and 1.28 eV below the conduction-band bottom. It takes more than one electron at once (negative U), and there the charge 0 lies 0.33 eV higher.", "Counting from the valence-band top, the study from r²SCAN's energies, in HSE06's gap of 3.8 eV, has (+1/−1) at 2.70 eV. That puts (+1/−1) 1.09 eV below HSE06's conduction-band bottom.", "At a charge of +1, it has 4 B at 1.39 to 1.62 Å, where C had 4 B at 1.44 to 1.61 Å. At a charge of −1, it has 3 B at 1.41 Å, where C had 4 B at 1.44 to 1.61 Å (of which 1 B is now 2.37 Å away), and lies 0.6 Å off the site.", "The defect's own relaxation in DD-RSH-CAM gained 0.00 eV at +1, 0.01 eV at 0 and 0.01 eV at −1.", "The following capture's numbers are only for information, and aren't settled, since one of its two states isn't counted as stable. At a charge of −1 the defect can capture a hole from the valence-band top, which frees 2.40 eV. The atoms then move, by 3.7 amu^½ Å in mass-weighted distance, and give 0.52 eV to phonons, so the emission peaks at 1.88 eV. That relaxation includes its change of −0.10 eV from the first supercell to the larger one in r²SCAN. Of the first supercell's 0.62 eV, 0.04 eV is the correction for the cell's size, mostly for the ions' polarisation beyond it. The motion and its forces are only those within the cell. Any error in DD-RSH-CAM's gap passes into these energies. So this capture's relaxation probably includes a step from one well to another, which one pair of parabolas doesn't describe, and no phonon energy, Huang–Rhys factor, barrier or width is given. This capture is at the level (0/−1), 2.40 eV above the valence-band top and 1.62 eV below the conduction-band bottom. That isn't among the levels above, since the state at a charge of 0 misses being stable by 0.33 eV where it comes nearest. In that state, with one unpaired electron and 32% of the atoms' spin on one B, it has 4 B at 1.44 to 1.59 Å, where C had 4 B at 1.44 to 1.61 Å."]}, "run_times": ["HSE06 single point, with a search for lower states, in our DFT code, 2 runs (120 atoms): 11 s each on one H200.", "HSE06 relaxation, with a search for lower states, in our DFT code, 4 runs (120 atoms): 11 to 19 s each on one H200.", "HSE06 band edges of the host in our DFT code, 2 runs (15 atoms): 22 to 37 s each on 16 vCPUs (AMD EPYC).", "HSE06 relaxation of the host's own cell in our DFT code (15 atoms): 28 s on 8 vCPUs (AMD EPYC).", "DD-RSH-CAM single point, with a search for lower states, in our DFT code, 2 runs (120 atoms): 18 to 21 s each on one H200.", "DD-RSH-CAM relaxation, with a search for lower states, in our DFT code, 4 runs (120 atoms): 16 to 25 s each on one H200.", "DD-RSH-CAM band edges of the host in our DFT code, 2 runs (15 atoms): 67 to 119 s each on 16 vCPUs (AMD EPYC, Intel Xeon).", "DD-RSH-CAM relaxation of the host's own cell in our DFT code (15 atoms): 44 s on 8 vCPUs (AMD EPYC).", "HSE06 single point of a reference in our DFT code, 2 runs (2 to 4 atoms): 8 to 26 s each on 8 vCPUs (AMD EPYC).", "r²SCAN single point, with a search for lower states, in our DFT code, 3 runs (120 atoms): 37 to 87 s each on 8 vCPUs (AMD EPYC, Intel Xeon).", "r²SCAN single point of a reference in our DFT code, 2 runs (2 to 4 atoms): 3 to 4 s each on 8 vCPUs (AMD EPYC).", "G₀W₀ of the host in our DFT code (15 atoms): 28 s on 16 vCPUs (Intel Xeon).", "G₀W₀ of a doped supercell in our DFT code, 2 runs (120 atoms): 38 to 39 s each on 16 vCPUs (AMD EPYC)."]}